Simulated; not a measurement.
{"formula": "Ba4PdSI2", "space_group": "P2/m", "property": "orbital make-up of the electronic states", "method": {"name": "r²SCAN+rVV10, with Löwdin's projections of the states", "program": "our DFT code", "known_error": "In our tests on 61 crystals, our DFT code and VASP agreed within 0.05 eV on a centre and 1 point on a share nine times in ten, but another choice of orbitals often changes a share by 10 to 60% of itself, and typically moves a centre by 0.1 eV, or by 0.3 for an early metal's d and 0.7 for a metal's p."}, "notes": ["Our DFT code projects the states on free atoms' orbitals, made orthogonal by Löwdin's method, and our own script averages over energy, so counts and shares are approximate.", "A shell's centre is the mean energy of the middle 80% of its filled states, over all its element's atoms, and its marks are the means around their 10% and 90% points. Its count includes its share of the bonds, so a formally empty shell has one too.", "Energies are from the Fermi level, and states are counted down to −12 eV, or −17 for Ba 5p, S 3p and I 5p. A shell may have gaps between its marks, so its centre is a mean and needn't be a level. Weight in a distant band can pull a mark far out, and the centre too.", "Densities of states are of both spins, and are converged to about 5%, except beside narrow peaks and in dips. Those at the Fermi level are averaged over about 0.1 eV, so beside a steep edge they take in its tail.", "The rest of the states lies in shells that aren't named, such as most elements' outer s, or in no orbital, as between the atoms. Most metals' empty p shells aren't projected on, so their neighbours' counts and shares take in part of that weight.", "The empty d shell of Ba is projected on for the shares, and not for the counts.", "The d shell of Ba is wide enough to take in part of the neighbours' states, so its weight at the Fermi level can be too high.", "These states are calculated without spin–orbit coupling, which would split Ba 5p and I 5p."], "caution": "The crystal's structure or ground state is in some doubt; see the notes after the results.", "structure": {"cell": {"a": 8.189, "b": 4.547, "c": 8.71, "beta": 107.76}, "sites": [["Ba", "2m", 0.2675, 0, 0.7929], ["Ba", "2n", 0.2272, 0.5, 0.2], ["Pd", "1a", 0, 0, 0], ["S", "1e", 0.5, 0.5, 0], ["I", "1f", 0, 0.5, 0.5], ["I", "1g", 0.5, 0, 0.5]], "relaxed_in": "r²SCAN+rVV10", "starting_structure": "a calculated one from the Alexandria database"}, "values": {"filled_shells": {"Ba 5p": {"electrons_per_atom": 6.0, "centre_eV": -14.64, "lower_mark_eV": -15.2, "upper_mark_eV": -14.1}, "Pd 4d": {"electrons_per_atom": 9.7, "centre_eV": -3.05, "lower_mark_eV": -3.2, "upper_mark_eV": -2.9}, "S 3p": {"electrons_per_atom": 5.4, "centre_eV": -3.91, "lower_mark_eV": -4.3, "upper_mark_eV": -3.8}, "I 5p": {"electrons_per_atom": 5.7, "centre_eV": -5.24, "lower_mark_eV": -5.7, "upper_mark_eV": -4.7}}, "states_at_the_fermi_level_per_eV_per_atom": 0.51, "mean_states_per_eV_per_atom_in_ranges_from_the_fermi_level": {"−1.5 to 0 eV": 0.17, "−0.3 to 0 eV": 0.58, "0 to 0.3 eV": 0.65, "0 to 1.5 eV": 0.75}, "shares_at_the_fermi_level_percent": {"Ba 5d": 77, "Pd 4d": 2, "I 5p": 2, "S 3p": 1, "the rest": 17}, "states_at_the_fermi_level_per_eV_per_atom_of_its_element": {"Ba 5d": 0.79, "Pd 4d": 0.087, "S 3p": 0.06, "I 5p": 0.041}}, "ground_state": {"method": "r²SCAN+rVV10", "program": "our DFT code", "energy_above_hull_meV_per_atom": 29, "magnetic_order": "ferromagnetic", "kind_of_order_is_decided_in_this_method": false}, "notes_on_the_results": {"notes": ["Within 1.5 eV of the Fermi level the density of states, per eV and atom and averaged over about 0.1 eV, is highest (0.88) at +1.40 eV. Unaveraged, it is under 0.002, as in a gap or a very light band, from about −1.43 to −0.78 eV.", "The remaining notes are on the crystal's structure and ground state.", "The magnetic order is undecided, since the lowest states are too close to rank with confidence. DFT often gives a metal weak moments that the real one lacks, so this one's may not be real."]}, "run_times": {"this_property": ["Our DFT code, r²SCAN+rVV10 single point with density of states, 4 runs (8 atoms, 1,080-point k-mesh for the density of states, spin-polarised): from 3.2 min (200 k-points) to 7.5 min (588 k-points) on 16 vCPUs (Intel Xeon), summing to 18 min.", "Of these, the runs added for the analysis of the shells (methods run: r²SCAN+rVV10) used 2.9 vCPU-hours.", "Of these, the runs added for the analysis of the Fermi level (methods run: r²SCAN+rVV10) used 1.9 vCPU-hours.", "A calculation may also rest on runs that weren't added for it."]}}